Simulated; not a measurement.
{"formula": "BaPtCl6", "space_group": "C2/c", "property": "point defect", "of": {"defect": "Fe on Pt's site"}, "method": {"name": "HSE06 supercell at one k-point, with the atoms held where r²SCAN+rVV10 left them after a search in PBEsol, and corrected for its size", "program": "VASP 6.6.1, with our DFT code for the band gap and the permittivities, and pydefect 0.10.1 for the correction", "known_error": "Twelve levels of V to Ni in five semiconductors, none an oxide or halide, lay 0.2 eV too near the valence band on average and up to 0.75."}, "notes": ["Charges from +2 to −4 were calculated, in a supercell of 48 atoms whose images lie 9.6 Å apart. There, at one mean-value k-point, away from Γ, VASP relaxed 35 defect structures with PBEsol, and then, with r²SCAN+rVV10, the best at each charge that the defect held. A relaxation stops, often at its first step in the second functional, once it is predicted to gain under 4 meV more in the first or 8 meV in the second, and that gain is counted. One that runs out of steps may have up to 50 meV left. The size correction (after Kumagai and Oba) uses a static permittivity of 5.9 to 6.4 by axis.", "Where Fe has a partly filled d or f shell, its levels are less sure, since its structures and spins come from semilocal functionals, and a hybrid too can misplace such a shell.", "Only the nearest neighbours are listed, so longer bonds may be left out.", "The remaining notes are on the crystal's structure and ground state.", "In our tests on compounds of Rh, Ir, Pd, Pt or Au with oxygen or a halogen, the gap in r²SCAN+rVV10 was typically 30 to 50% narrower than HSE06's, which may itself be too wide."], "caution": "Some of these results are doubtful; see the notes after them.", "structure": {"cell": {"a": 9.588, "b": 8.689, "c": 10.304, "beta": 91.22}, "sites": [["Ba", "4e", 0, 0.5278, 0.25], ["Pt", "4c", 0.25, 0.25, 0], ["Cl", "8f", 0.0179, 0.1943, 0.9463], ["Cl", "8f", 0.1977, 0.4883, 0.5032], ["Cl", "8f", 0.2023, 0.2273, 0.2206]], "relaxed_in": "r²SCAN+rVV10", "starting_structure": "a guess, made by putting other elements into another crystal's structure, and relaxing or resizing it with learned potentials"}, "values": {"host_band_gap_eV": 3.1, "stable_charges": [1, 0, -1], "transition_levels": [{"charges": "+1/0", "above_valence_band_eV": 0.07, "below_conduction_band_eV": 3.03}, {"charges": "0/-1", "above_valence_band_eV": 0.87, "below_conduction_band_eV": 2.23}]}, "ground_state": {"method": "r²SCAN+rVV10", "program": "our DFT code", "energy_above_hull_meV_per_atom": 0, "magnetic_order": "none"}, "notes_on_the_results": {"notes": ["VASP then ran HSE06 on four of the defect's structures and on the perfect cell, with the atoms held. Those are the states that were stable in r²SCAN or might become so, with any other spin that lay lowest in PBEsol but that neither of the two could hold, and the hybrid hasn't tested any other charge. The valence-band top is the perfect cell's highest level, moved by r²SCAN's step from its k-point to the true top, and the gap of 3.1 eV is HSE06's by our DFT code. These values leave out spin–orbit coupling, which narrows the ground state's gap by 0.04 eV.", "As the Fermi level rises through the gap, the defect's charge goes from +1 to 0, then −1. (+1/0) lies 0.07 eV above the valence-band top and 3.03 eV below the conduction-band bottom. (0/−1) lies 0.87 eV above the valence-band top and 2.23 eV below the conduction-band bottom.", "Counting from the valence-band top, the study from r²SCAN+rVV10's energies, in the same gap, has (+1/0) at 0.62 eV; (0/−1) at 1.37 eV.", "At a charge of −1, with five unpaired electrons and 86% of the atoms' spin on one Fe, it has 6 Cl at 2.34 to 2.40 Å, where Pt had 6 Cl at 2.33 Å. At a charge of 0, with four unpaired electrons and 91% of the atoms' spin on one Fe, it has 6 Cl at 2.20 to 2.38 Å, where Pt had 6 Cl at 2.33 Å. At a charge of +1, with three unpaired electrons and 89% of the atoms' spin on one Fe, it has 6 Cl at 2.22 to 2.28 Å, where Pt had 6 Cl at 2.33 Å.", "In HSE06 some of the charge is in a band at a charge of +2, so that state is left out.", "In r²SCAN another spin lay about as low at a charge of 0. The hybrid may not have been run with that spin, so such a charge may be more stable than it seems here.", "The level (+1/0) lies so near the valence-band top that the charge +1 may not be stable. In such a compound of Pt, HSE06's gap may be too wide as well as too narrow, and the levels' depths err with it.", "The remaining notes are on the crystal's structure and ground state.", "An estimate puts this formula's other structure higher. It rests on a stored DFT result in our DFT code's r²SCAN+D3, shifted by a fit to the scale of our DFT code's r²SCAN+rVV10. Only the shift depends on a structure that a learned potential relaxed."]}, "run_times": {"this_property": ["Our DFT code, r²SCAN single point (16 atoms, 24 k-points): 9 s on 4 vCPUs (Intel Xeon).", "Our DFT code, r²SCAN single point (16 atoms, 96 k-points): 14 s on 16 vCPUs (Intel Xeon).", "Our DFT code, r²SCAN single point with band energies (16 atoms, 24 k-points, bands at 42 k-points): 14 s on 16 vCPUs (Intel Xeon).", "Our DFT code, r²SCAN single point with band energies, 2 runs (16 atoms): 16 s (24 k-points, bands at 5 k-points) and 18 s (48 k-points, bands at 4 k-points) on 4 vCPUs (Intel Xeon).", "Our DFT code, HSE06 single point with band energies (16 atoms, 30 k-points, bands at 1 k-point): 2.7 min on 16 vCPUs (Intel Xeon).", "Our DFT code, r²SCAN DFPT Γ-point phonons, permittivity and Born charges with their ground state (16 atoms, 36 k-points, further k-points of its own for the field's response): 1.7 min on 16 vCPUs (Intel Xeon).", "pydefect, finite-size charge corrections, 40 runs: 2 to 6 s each on 4 vCPUs, summing to 1.8 min.", "Its runs, timed or not, include those on the perfect crystal, and the semilocal search for the defect's structures."]}}